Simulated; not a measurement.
{"formula": "Sc2V2C3", "space_group": "C2/m", "property": "optical response and colour of a metal", "method": {"name": "r²SCAN", "program": "dft", "known_error": "In our tests on 21 metals, its reflectance near 633 nm missed the measured one by 4 percentage points in the median, but by 19 to 28 in copper, TiN and AuAl₂, and in an earlier test by 38 in VN."}, "notes": ["The spectrum is that of independent particles, without local fields or spin–orbit coupling. The free electrons' damping isn't calculated, but taken as 0.1 eV. The transitions between bands are smeared by 0.1 eV, and their lifetimes, which would smooth peaks and dips, are left out.", "A reflectance is a flat surface's at normal incidence, and the colour is that of its mirror reflection in daylight. They and ε are means over polarisations. The film is free-standing and has that mean ε, and the sunlight is AM1.5G. The sphere is far smaller than the wavelength, and a value for a range is a mean over photon energy. The dip is the lowest clear local minimum from 390 to 750 nm, and its place is only rough.", "The lowest plasmon is taken as the first energy at which ε₁ rises through zero with an ε₂ under 2, or under 5 if that zero is sharp. The strongest peak of energy loss can lie far higher. Over 8 eV ε₁ often grazes zero, so the plasmon can be many eV wide, and another zero could have counted. Its energy hasn't been tested against measurement."], "structure": {"cell": {"a": 10.756, "b": 3.155, "c": 5.338, "beta": 108.47}, "sites": [["Sc", "4i", 0.3886, 0, 0.159], ["V", "4i", 0.1511, 0, 0.3343], ["C", "2a", 0, 0, 0], ["C", "4i", 0.2499, 0, 0.73]], "relaxed_in": "r²SCAN", "starting_structure": "a calculated one from the Alexandria database"}, "values": {"unscreened_plasma_energy_of_free_electrons_eV": 3.15, "least_unscreened_plasma_energy_over_polarisations_eV": 2.2, "polarisation_of_plasmon_and_onset": "in the direction in which the crystal conducts best", "lowest_plasmon_eV": 12.37, "interband_onset_eV": null, "reflectance_percent": {"450 nm": 36, "550 nm": 44, "633 nm": 48, "650 nm": 48}, "permittivity_at_633_nm": {"ε1": 1.8, "ε2": 16}, "dip_in_reflectance": {"wavelength_nm": 450, "reflectance_percent": 36}, "interband_ε2": {"0.5 eV": 21, "0.75 eV": 30, "1 eV": 27, "1.25 eV": 21, "1.5 eV": 21, "2 eV": 15, "3 eV": 11, "5 eV": 10}, "colour_CIELAB": {"L*": 72, "a*": 0, "b*": 9, "C*": 9}, "sunlight_absorbed_by_an_opaque_piece_percent": 51, "daylight_through_a_10_nm_film_percent": 32, "width_of_hyperbolic_range_eV": 0.0, "absorption_of_a_small_sphere_in_water_um2_per_um3": {"400 to 700 nm": 16, "700 to 1350 nm": 6.2}, "mean_interband_ε2_from_800_to_2500_nm": 25}, "ground_state": {"method": "r²SCAN", "program": "dft", "energy_above_hull_meV_per_atom": 0, "magnetic_order": "none"}, "notes_on_the_results": {"notes": ["The free electrons' plasma energy is 3.15 eV (4.1 along b, 2.9 nearly perpendicular to the bc plane and 2.2 at 3° from c). The plasmon is given for light polarised in the direction in which the crystal conducts best. That polarisation's ε₁ first rises through zero at 1.19 eV, but with an ε₂ of 18 that is too damped to count as a plasmon. The lowest zero that is sharp, or has little loss, is the plasmon at 12.37 eV.", "Up to 8 eV, the mean ε₂ of the transitions between bands has local peaks of 32 at 0.8 eV and 12 at 3.5 eV. For light polarised in the direction in which the crystal conducts best, the ε₂ of the transitions between bands is already over 1 at 0.3 eV, the lowest energy that is looked at, so no onset is given. A clear window, in which it stays under 1 just above the plasmon, is looked for only where the plasmon lies under 5 eV.", "At 633 nm, by axis, ε is −1.8 + 17i at 9° from a, 3.3 + 13i along b and 3.8 + 17i nearly perpendicular to the ab plane. Depending on the polarisation, the reflectance runs from 43 to 54%, a contrast of 11 points.", "The absorption of a small sphere of it in water has no strong, clear peak between 0.5 and 5 eV, but rises to 46 μm² per μm³ by 5 eV. The sphere's plasmon needs ε₁ near −3.5 and a small ε₂.", "From 3.65 eV to 5.52 eV, ε₁ is negative for one polarisation and positive for another, and that is the widest of several such stretches. But to count as hyperbolic it has to be larger in size than ε₂ in both, and no such range is 0.05 eV wide. Within that stretch it comes nearest at 4.98 eV, where ε is −2.9 + 12i along b and 2.5 + 11i at 17° from c."]}, "run_times": {"this_property": ["r²SCAN single point with independent-particle optics (7 atoms, 768 k-points, 49 empty bands, k·p interpolation between the k-points): 26 min on 4 vCPUs (AMD EPYC)."]}}